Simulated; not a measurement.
{"material": "amorphous W₄₈Zr₃₈Al₁₄", "family": "amorphous metals", "design": {"base": "W", "second": "Zr", "second_percent": 38, "third": "Al", "third_percent": 14, "fourth": null, "fourth_percent": 0}, "nominal_atomic_percent": {"Al": 14.0, "W": 48.0, "Zr": 38.0}, "method": "The learned potential PET-MAD-S 1.6 cooled 6 melts of about 100 atoms (starting temperature 3000 to 3400 K) at 33 to 110 K/ps, with its pressure corrected to DFT's, to 45% of their starting temperature, and then to 300 K in a few ps. r²SCAN then relaxed each glass's atoms and volume at 0 K. So fast a quench leaves more disorder than a real glass has, and the composition may really crystallise or unmix. VASP then calculated the cells in r²SCAN at one k-point, without spin. A cell counts as relaxed if no force is over 0.15 eV/Å. For the moduli, our DFT code relaxed the atoms of each cell further, to a tolerance of 0.01 eV/Å, in r²SCAN at one k-point, at VASP's volume and with spin treated as in VASP. In the cells that gave moduli, atoms moved by up to 0.42 Å, so some of the moduli are of a slightly different structure from the other values'. Our DFT code then relaxed the atoms again under each of six strains, at ±1%. A cell gives no moduli if an atom then moves by over 0.15 Å. The cells that stay elastic may be stiffer than the others. One k-point is coarse for a metal, so a finer mesh could move the moduli either way. The moduli are Voigt's averages, an upper bound. Neighbours are counted within the mean of their solid-angle shells, and their means are over the atoms. The mean bond length averages each kind of bond's median. The formation energy is from the elements' crystals and molecules, whose runs had their own cutoff and k-meshes, with no correction.", "check_against_measurements": {"summary": "Against measurements on amorphous metals, this method's mean error, and its root-mean-square error in a change, were: density 3% high and 9% (31 cases); Young's modulus 9% low and 17% (58 cases, and 2 with no value). Over amorphous materials of all sorts, they were 1% high and 2% for 50 bond lengths, and 1% high and 13% for 53 coordination numbers. No formation energy or thermal conductivity was compared. Magnetisations were compared almost only for alloys rich in Fe, Co and Ni. The spins start parallel, so a dilute alloy can keep a moment here and really be no ferromagnet, as Co₄₅Y₅₅ did, with 0.12 T. Moduli for which DFT relaxed the atoms under strain, as here, weren't compared with measurements. In those that were, a learned potential proposed how the atoms shift, which relaxes them less fully, and so gives stiffer values. So this record's method is probably further below measured moduli, on average, than that comparison shows.", "properties": {"density": {"bar": "missed, with an error in a change of 9%, against a bar of 5.5% and 80% for predicting no change", "least_change_taken_as_resolved": "10%"}, "Young's modulus": {"bar": "unchecked", "least_change_taken_as_resolved": "22%"}}}, "known_limit": "The mean bond length averages each kind of bond's median length, by their numbers. So it isn't a true mean, and can't show a tail of long bonds.", "density_g_per_cm3": {"mean": 11.189, "standard_error": 0.021, "cells": 6}, "youngs_modulus_gpa": {"mean": 105.876, "standard_error": 3.245, "cells": 4}, "mean_coordination": {"mean": 12.423, "standard_error": 0.025, "cells": 6}, "mean_bond_length_angstrom": {"mean": 2.991, "standard_error": 0.002, "cells": 6}, "formation_energy_ev_per_atom": {"mean": 0.143, "standard_error": 0.008, "cells": 6}, "reuss_lower_bound_on_youngs_modulus_gpa": 97.409, "neighbours": {"Al": {"Al": {"number": 1.095, "median_distance_angstrom": 2.806}, "W": {"number": 4.857, "median_distance_angstrom": 2.784}, "Zr": {"number": 5.429, "median_distance_angstrom": 2.984}}, "W": {"Al": {"number": 1.417, "median_distance_angstrom": 2.784}, "W": {"number": 5.444, "median_distance_angstrom": 2.79}, "Zr": {"number": 5.167, "median_distance_angstrom": 3.069}}, "Zr": {"Al": {"number": 2.0, "median_distance_angstrom": 2.984}, "W": {"number": 6.526, "median_distance_angstrom": 3.069}, "Zr": {"number": 4.781, "median_distance_angstrom": 3.247}}}, "notes_on_the_results": {"remarks": ["1 of the 6 melts showed Bragg peaks at first, and ended amorphous only when cooled again, faster.", "Cell 4 gave no elastic constants. An atom moved by over 0.15 Å under a strain of 1%, which doesn't count as elastic.", "Cell 5 gave no elastic constants. An atom moved by over 0.15 Å under a strain of 1%, which doesn't count as elastic."]}, "run_times": ["tight r²SCAN relaxation in our DFT code, 6 runs (100 atoms): 34 to 96 s each on 16 vCPUs (AMD EPYC, Intel Xeon).", "r²SCAN relaxations in our DFT code at a strain of each sign, 28 runs (100 atoms): 50 to 177 s each on 16 vCPUs (AMD EPYC, Intel Xeon)."]}